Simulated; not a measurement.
{"formula": "Ba2MgC6O6N6", "space_group": "R-3", "property": "large polarons", "method": {"name": "r²SCAN, by Fröhlich's model and Feynman's solution of it, from the band masses, the Born charges and the vibrations at Γ", "program": "dft", "known_error": "In our tests on six simple semiconductors and halides, the electrons' coupling lay within 20% of the value that follows from measurements in five (listed by Devreese, arXiv:cond-mat/0004497) and was half of it in CuCl (whose measured phonon we took from memory), and holes, edges of d or f bands and compounds of Pb, Bi or Po weren't tested."}, "notes": ["Masses are in electron masses, at the polar phonons' energy from each band edge, and α is the Fröhlich coupling. The model leaves out short-range forces, which can trap a carrier whatever its α.", "Here k is in the reciprocal vectors of the cell that is given.", "The remaining notes are on the crystal's structure and ground state.", "The gap in r²SCAN is typically 20 to 30% too narrow, by our tests."], "values": {"electron_frohlich_coupling": 4.46, "electron_polaron_binding_meV": 220, "electron_polaron_mass_m_e": 5.9, "hole_frohlich_coupling": 9.67, "hole_polaron_binding_meV": null, "hole_polaron_mass_m_e": null, "mean_longitudinal_polar_phonon_meV": 46}, "structure": {"cell": {"a": 6.986, "c": 16.975}, "sites": [["Ba", "6c", 0, 0, 0.216], ["Mg", "3a", 0, 0, 0], ["C", "18f", 0.0583, 0.2121, 0.5896], ["O", "18f", 0.0265, 0.7772, 0.0778], ["N", "18f", 0.0595, 0.219, 0.4101]], "relaxed_in": "r²SCAN", "starting_structure": "a measured one from the Crystallography Open Database"}, "ground_state": {"method": "r²SCAN", "program": "dft", "energy_above_hull_meV_per_atom": 2, "magnetic_order": "none"}, "notes_on_the_results": {"notes": ["ε∞ is 3.31 and ε₀ is 8.10, and 1/ε∞ − 1/ε₀, as a mean over directions, is 0.182. The longitudinal polar modes that screen most lie between 19 and 195 meV. One mean stands for them only roughly.", "Electrons, at the zone-boundary point k = (0, 0.5, 1): the conductivity mass is 1.8, and α uses ⟨√m⟩² = 1.7. Summed over the polar modes, α is 4.46, and with a mean phonon of 46 meV the length √(ħ/2mω) is 6.9 Å. The polaron is bound by 220 meV, and its mass is 5.9. Another valley at the zone-boundary point k = (0.5, 0, 0.5), 0.11 eV further from the gap, is left out.", "Holes, at the zone-boundary point k = (0, 0.5, 1): the conductivity mass is 9.3, and α uses ⟨√m⟩² = 8.4. Summed over the polar modes, α is 9.67, and with a mean phonon of 47 meV the length √(ħ/2mω) is 3.1 Å. The polaron is bound by 600 meV, and its mass is 1200. With the band's anisotropy, the coupling adds to the polaron's mass, to first order, as α = 11.89 would in a round band. By direction and band, the masses run from about 2.8 to 25 or more, so one mass stands for them only roughly. The polaron's binding and mass count as no value, since so strongly coupled a carrier may well trap itself and hop, which a large polaron's model doesn't describe.", "Each band within 0.12 eV of an edge is calculated out to 0.4 Å⁻¹ from it, and interpolated smoothly between the calculated directions. The conductivity mass is from the carriers' mean squared speed in those bands, by Boltzmann's weights. Their kT is set to two fifths of the phonons' energy, so that a parabolic band's current would be carried at that energy.", "For the coupling and the range of masses, a band is taken as a parabola in each direction, which understates α and the polaron's mass where it flattens further out. Where it doesn't reach the phonons' energy, the parabola is fitted where it comes nearest to that, and is rough. In the coupling, a split-off band counts by its Boltzmann factor at 300 K, or is left out if it's over 0.04 eV away and flat in some direction. A polaron's mass is the conductivity mass times the factor that Feynman's whole solution gives for the ellipsoid that best fits its band."]}, "run_times": {"this_property": ["r²SCAN DFPT Γ-point phonons, permittivity and Born charges with their ground state (21 atoms, 50 k-points, 50-point k-mesh for the density and further k-points of its own for the field's response): 28 s on 16 vCPUs (AMD EPYC).", "r²SCAN single point with band energies (21 atoms, 50 k-points, bands at 189 k-points): 15 s on 16 vCPUs (AMD EPYC).", "r²SCAN single point with band energies, 3 runs (21 atoms, 50 k-points, bands at 7 k-points): 10 to 11 s each on 4 vCPUs (AMD EPYC), summing to 32 s.", "Together these used 14 vCPU-minutes."]}}